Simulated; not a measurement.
{"formula": "Y3RhPd2InSn2", "space_group": "Amm2", "property": "relaxed structure and formation energy", "method": {"name": "r²SCAN", "program": "dft", "known_error": "On alloys and other crystals with few anions or none in our tests, it missed measured formation enthalpies by 0.05 eV per atom and volumes by 1.5% on average. Its competing phases and elements may have used any of our builds. Put on one zero, their energies agreed within 0.13 meV per atom in nine of ten, but about one magnetic run in fifty ended in another state."}, "notes": ["A learned potential took the relaxation's first steps, and DFT finished it. No distortion of lower symmetry was looked for, except any that an order of spins or orbitals brings, so the crystal may be unstable against one.", "The values with spin–orbit coupling rest on a further run, with no atom moved. All the others leave it out.", "The hull is built from a list of measured and predicted phases of these elements, in the same method. Most of those were relaxed by a learned potential and then loosely by DFT, which in a few left the potential's cell as it was.", "In our tests the cohesive energies of 22 transition metals missed by 0.4 eV per atom on average, and a compound carries its elements' errors in proportion.", "The states at the Fermi level are averaged over about 0.1 eV.", "A label such as Y1 counts that element's sites, in the structure's order.", "Our list of phases has no other structure of this formula, so none was compared.", "r²SCAN puts grey tin, the reference for Sn, about 0.1 eV per atom too far below white tin, the metal (against the real difference in Mehl et al., arXiv:2010.07168). So a metal's formation energy can be about 0.1 eV too high for each Sn atom, as our fit to measured intermetallics also finds, with a wide scatter. That changes its energy above the hull only where elemental Sn is a competing phase."], "structure": {"cell": {"a": 3.8, "b": 13.3, "c": 7.641}, "sites": [["Y", "2a", 0, 0, 0], ["Y", "4d", 0, 0.2002, 0.3929], ["Rh", "2a", 0, 0, 0.6049], ["Pd", "4e", 0.5, 0.1675, 0.0935], ["In", "2b", 0.5, 0, 0.335], ["Sn", "4e", 0.5, 0.1299, 0.7229]], "relaxed_in": "r²SCAN", "before_relaxation": {"source": "a calculated one from the Open Quantum Materials Database", "space_group": "Amm2", "cell": {"a": 3.845, "b": 13.308, "c": 7.666}, "sites": [["Y", "2a", 0, 0, 0], ["Y", "4d", 0, 0.202, 0.389], ["Rh", "2a", 0, 0, 0.6004], ["Pd", "4e", 0.5, 0.1674, 0.0913], ["In", "2b", 0.5, 0, 0.3337], ["Sn", "4e", 0.5, 0.129, 0.7203]]}}, "values": {"formation_energy_eV_per_atom": -0.956, "energy_above_hull_meV_per_atom": 1, "cohesive_energy_eV_per_atom": 4.84, "band_gap_eV": 0.0, "states_at_fermi_level_per_eV_per_atom": 0.47, "unenhanced_sommerfeld_coefficient_mJ_per_K2_per_mol_of_atoms": 1.11, "density_g_per_cm3": 8.04, "volume_Å3_per_atom": 21.45, "magnetic_order": "none", "formation_energy_with_spin_orbit_eV_per_atom": -0.955, "band_gap_with_spin_orbit_eV": 0.0, "states_at_fermi_level_with_spin_orbit_per_eV_per_atom": 0.48, "dimensions_of_bonding": 3, "is_polar": true, "nearest_neighbours_Å": {"Rh–Sn": 2.72, "Rh–In": 2.8, "Pd–Sn": 2.87, "Y–Pd": 3.01}, "neighbours": {"Y1": "4 Pd at 3.01 Å, 1 Rh at 3.02 Å, 2 In at 3.19 Å and 4 Sn at 3.33 Å", "Y2": "4 Pd at 3.01 Å, 1 Rh at 3.12 Å, 4 Sn (2 at 3.22 and 2 at 3.29 Å) and 2 In at 3.30 Å", "Rh": "4 Sn at 2.72 Å, 2 In at 2.80 Å and 3 Y (1 at 3.02 and 2 at 3.12 Å)", "Pd": "2 Sn at 2.87 and 2.88 Å, 1 In at 2.89 Å and 6 Y at 3.01 Å", "In": "2 Rh at 2.80 Å, 2 Pd at 2.89 Å and 6 Y (2 at 3.19 and 4 at 3.30 Å)", "Sn": "2 Rh at 2.72 Å, 2 Pd at 2.87 and 2.88 Å and 6 Y (2 at 3.22, 2 at 3.29 and 2 at 3.33 Å)"}, "shortest_distances_of_other_pairs_Å": {"In–Sn": 3.43, "Sn–Sn": 3.46, "Y–Y": 3.8, "Rh–Rh": 3.8, "Pd–Pd": 3.8, "In–In": 3.8}, "lowest_mixture_of_other_formulas": [{"formula": "Y3RhPd2Sn3", "space_group": "P-62m", "share_of_atoms": 0.5, "formation_energy_eV_per_atom": -0.996, "structure_is_from": "OQMD"}, {"formula": "YPdIn", "space_group": "P-62m", "share_of_atoms": 0.333, "formation_energy_eV_per_atom": -0.903, "structure_is_from": "the Materials Project"}, {"formula": "YRhSn", "space_group": "P-62m", "share_of_atoms": 0.167, "formation_energy_eV_per_atom": -0.951, "structure_is_from": "the Materials Project"}], "energy_above_that_mixture_meV_per_atom": 1}, "notes_on_the_results": {"notes": ["The formation energy is relative to hcp Y (ferromagnetic in r²SCAN, unlike the real metal; the moments lower that metal by about 40 meV per Y atom), fcc Rh, fcc Pd (ferromagnetic in r²SCAN, unlike the real metal; the moments lower that metal by about 10 meV per Pd atom), tetragonal In and grey Sn.", "No lower state came from starting with parallel or opposed spins."]}, "run_times": {"relaxation_and_ground_state": ["The learned potential PET-MAD, first guess at the structure, which DFT may not use (9 atoms): 14 s on 4 vCPUs (Intel Xeon).", "r²SCAN single point, 9 runs (9 atoms): from 14 s (168 k-points, light settings) to 36 s (480 k-points) on 4 vCPUs (AMD EPYC), summing to 3.5 min.", "r²SCAN single point, 5 runs (spin-polarised, light settings): from 12 s (9 atoms, 168 k-points) to 22 s (18 atoms, 96 k-points) on 16 vCPUs (AMD EPYC), summing to 94 s.", "r²SCAN relaxation, 2 runs (9 atoms): 19 s (210 k-points, 7 steps) and 23 s (480 k-points, 5 steps) on 16 vCPUs (AMD EPYC).", "r²SCAN single point with band energies (9 atoms, 210 k-points, bands at 202 k-points): 18 s on 16 vCPUs (AMD EPYC).", "r²SCAN single point with density of states (9 atoms, 128 k-points, 1,024-point k-mesh for the density of states): 13 s on 16 vCPUs (AMD EPYC).", "r²SCAN+SOC single point with density of states (9 atoms, 128 k-points, 1,024-point k-mesh for the density of states): 49 s on 16 vCPUs (AMD EPYC).", "Together these used 73 vCPU-minutes."]}}